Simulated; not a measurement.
{"subject": "Diffusion of one Zn adatom on bare RuAl(110)", "series": ["Adatoms on bare RuAl(110), in which the adatom changes", "Zn adatoms on bare faces of compounds and semiconductors, in which the substrate changes"], "substrate": "The cell has Al₃₂Ru₃₂ and one adatom, in 11.91 × 10.31 Å at 125°, and is 21.8 Å high. The slab was cut from the bulk crystal, with 4 atomic layers. The lowest 2 are held at the bulk's places. Its lattice constants are r²SCAN+rVV10's. In r²SCAN+rVV10 this slab is slightly lower with weak magnetic moments, which may be an artefact of the functional. The clean slab was relaxed in each semilocal method, also from one random shake, which found nothing lower by over 0.02 eV.", "method": {"rev-vdW-DF2": "Plane-wave PAW in the DFT code, with a cutoff of 420 eV (the middle of a smooth one), 3 × 3 k-points centred on Γ, Gaussian smearing of 0.15 eV extrapolated to zero, and a dipole correction. Sites and saddles were run without spin, unless a test of each found a lower magnetic state. Each site and saddle is converged to 0.03 eV/Å on DFT's own forces, and each saddle's DFT curvature along its path is negative or nearly zero, unless a doubt says otherwise. Forces had an SCF tolerance of 1e-6 eV an atom, which is looser than the default. Each energy had the default, and the program's search for lower electronic states. In a magnetic slab that search keeps the order of the slab's moments.", "r²SCAN+rVV10": "Converged in the same way in the same cell, with a cutoff of 450 eV. Its points began at rev-vdW-DF2's, and it had no search of its own for other sites or paths.", "RPBE": "Converged in the same way in the same cell, with a cutoff of 420 eV. Its points began at rev-vdW-DF2's, and it had no search of its own for other sites or paths.", "search": "The learned potential PET-MAD-S v1.6.0, corrected to this case's 15 rev-vdW-DF2 points, proposed the structures. From 9 unlike places it found 2 sites and traced 2 paths between sites. Exchange with the surface's atoms isn't covered. Every energy here is DFT's, but which sites a saddle joins, and the stability of each point in other directions, rest on that corrected potential.", "left_out": "The energies have no zero-point or thermal part, and no spin–orbit coupling. The cell is neutral, and the surface has no defects but those named."}, "known_errors": ["Against 87 measured barriers on flat faces, mostly of metals, r²SCAN+rVV10's median error is 26% (0.08 eV), more often too high than too low, which misses our mark of 20%. Between cases that share an adatom or a substrate and differ by over 0.1 eV, it has the right order in 169 of 186 pairs, with a mean error of 47% of the mean difference. The measurements have errors too, and those of different laboratories sometimes differ severalfold. Only 9 of them aren't on metals (Ge(001), Si(001), TiO2(110), graphene), and there the median error is 31% (0.09 eV), or 26% in PBEsol.", "Against 26 measured adsorption energies of metal atoms, nearly all on metals, r²SCAN+rVV10's median error is 26% (0.53 eV; always guessing the measured median gives 15%), and it binds too strongly in 21. That misses our mark of 10%.", "A harder search from other starts, begun on another potential, was made for 19 random cases of this sort (4 slower ones, on the less symmetric faces above all, had not ended, and may do worse). It changed 1 of 18 barriers by over 0.03 eV (+0.12 eV), and 3 more had a value in only one of the searches. Rearranged structures are only met by chance, and it met one over 0.1 eV below the usual search's lowest in 4 of those cases. In one its lowest site was 0.1 eV (3%) lower.", "Thicker or wider slabs of this sort weren't tried with an adatom."], "meanings": "An adsorption energy is from the clean slab and the free atom, and is negative where the atom binds. A barrier for hopping is the highest saddle on the lowest route that was found from the adatom's lowest site to a copy of it, less that site's energy. A structure counts as rearranged, and not as a site, if an atom of the slab has left its place, or if the adatom lies over 2 Å below where it would touch the slab from above (by covalent radii).", "doubts": ["Some of these results are doubtful; see the notes after them."], "energies_eV": {"barrier for hopping, in the easiest direction": {"rev-vdW-DF2": 0.298, "r²SCAN+rVV10": 0.407, "RPBE": 0.232}, "barrier for hopping, in any other direction": {"rev-vdW-DF2": 0.602, "r²SCAN+rVV10": 0.599, "RPBE": 0.548}, "adsorption energy": {"rev-vdW-DF2": -1.585, "r²SCAN+rVV10": -1.99, "RPBE": -1.175}}, "agreement_between_methods": ["The barrier for hopping spans 0.175 eV among these 3 methods, or 56% of their mean size.", "The adsorption energy spans 0.815 eV among these 3 methods, or 51% of their mean size.", "They agree on the sign of each energy that more than one of them gives."], "rates_per_second": {"about": "At 25, 100, 250 and 400 °C, for crossing one copy of that saddle from the site that its barrier counts from, by transition-state theory with no tunnelling or recrossing. Every method takes rev-vdW-DF2's prefactors, which treat the adatom alone, on a held slab, as a quantum harmonic oscillator. The prefactors haven't been checked against measurements, and an error of 0.1 eV in a barrier changes a rate 49-fold at 25 °C and 5.6-fold at 400 °C.", "hopping, in the easiest direction": {"prefactor": "5.2e12, 5.2e12, 5.2e12, 5.2e12 (from vibrations of 1.7, 2.8 and 4.8 THz at the site, and 0.9 and 5.1 THz across the saddle)", "rev-vdW-DF2": "4.8e7, 4.9e8, 7.0e9, 3.0e10", "r²SCAN+rVV10": "6.9e5, 1.7e7, 6.2e8, 4.7e9", "RPBE": "6.3e8, 3.8e9, 3.0e10, 9.5e10", "fastest_over_slowest": "9.1e2, 2.3e2, 49, 20"}, "hopping, in any other direction": {"prefactor": "2.2e12, 2.1e12, 2.1e12, 2.1e12 (from vibrations of 1.7, 2.8 and 4.8 THz at the site, and 2.6 and 4.1 THz across the saddle)", "rev-vdW-DF2": "1.4e2, 1.6e4, 3.4e6, 6.6e7", "r²SCAN+rVV10": "1.6e2, 1.7e4, 3.6e6, 7.0e7", "RPBE": "1.2e3, 8.5e4, 1.1e7, 1.7e8", "fastest_over_slowest": "8.2, 5.4, 3.3, 2.5"}}, "routes_in_rev-vdW-DF2": {"barrier for hopping, in the easiest direction": "The route runs along [001]. On the corrected potential the route has 1 move, of 3.0 Å, and advances by (-3.0, 0.0) Å.", "barrier for hopping, in any other direction": "The route runs across [001]. On the corrected potential the route has 2 moves, of 2.6 and 2.6 Å, and advances by (0.0, -4.2) Å."}, "sites_and_saddles_in_rev-vdW-DF2": {"lowest site": {"nearest_neighbours_A": "2 Ru at 2.52", "height_over_the_clean_slab's_outermost_atom_A": 2.01, "most_displaced_atom_of_the_slab": "Ru, by 0.03 Å", "adatom's_Bader_charge_e": 0.12, "adatom's_Hirshfeld_moment_muB": 0.0, "change_in_the_work_function_eV": -0.23, "atoms_around_the_adatom_A": "Zn 0.00 0.00 0.00; Ru -1.51 0.00 -2.02; Ru 1.51 0.00 -2.02; Al 0.00 -2.12 -2.03; Al 0.00 2.12 -2.03; Al 0.00 0.00 -4.13; Al -2.98 -2.10 -1.99; Al -2.98 2.10 -1.99; Al 2.98 -2.10 -1.99; Al 2.98 2.10 -1.99"}, "saddle of the hop in the easiest direction": {"energy_over_the_lowest_site_eV": 0.298, "nearest_neighbours_A": "1 Ru at 2.40", "height_over_the_clean_slab's_outermost_atom_A": 2.4, "most_displaced_atom_of_the_slab": "Ru, by 0.04 Å", "adatom's_Bader_charge_e": 0.17, "adatom's_Hirshfeld_moment_muB": 0.0, "change_in_the_work_function_eV": -0.44, "adatom's_rough_share_of_the_motion_along_the_path": 0.98, "atoms_around_the_adatom_A": "Zn 0.00 0.00 0.00; Ru 0.00 0.00 -2.40; Al -1.48 -2.10 -2.40; Al 1.49 -2.10 -2.40; Al -1.48 2.11 -2.40; Al 1.49 2.11 -2.40; Ru -2.98 0.00 -2.44; Ru 2.99 0.00 -2.44"}, "saddle of the hop in another direction": {"energy_over_the_lowest_site_eV": 0.602, "nearest_neighbours_A": "2 Al at 2.59, 1 Ru at 2.60, 1 Ru at 2.90", "height_over_the_clean_slab's_outermost_atom_A": 1.91, "most_displaced_atom_of_the_slab": "Al, by 0.16 Å", "adatom's_Bader_charge_e": -0.03, "adatom's_Hirshfeld_moment_muB": 0.0, "change_in_the_work_function_eV": -0.2, "adatom's_rough_share_of_the_motion_along_the_path": 0.91, "atoms_around_the_adatom_A": "Zn 0.00 0.00 0.00; Al -1.62 -0.21 -2.01; Al 1.62 -0.21 -2.00; Ru 0.00 1.82 -1.86; Ru 0.00 -2.22 -1.86; Ru 0.00 -0.21 -4.04; Ru -3.02 1.92 -1.94; Ru 3.02 1.92 -1.94"}}, "clean_surface": {"work_function_eV": {"rev-vdW-DF2": 4.91, "r²SCAN+rVV10": 4.83, "RPBE": 4.59}, "top_layer's_d_band_centre_from_the_Fermi_level_eV": {"rev-vdW-DF2": {"Ru": -0.86}}, "largest_Hirshfeld_moment_of_an_atom_muB": {"rev-vdW-DF2": 0.0, "r²SCAN+rVV10": 0.32, "RPBE": 0.0}}, "free_atom": {"moment_muB": {"rev-vdW-DF2": 0.0, "r²SCAN+rVV10": 0.0, "RPBE": 0.0}}, "notes_on_the_results": {"doubts": ["For the lowest site, the program warned in r²SCAN+rVV10 that a lower magnetic order may exist.", "The clean slab is magnetic in r²SCAN+rVV10 (up to 0.32 μB on an atom), but not in rev-vdW-DF2 and RPBE. That magnetism may be an error of the functional, which its values then carry."]}, "run_times": ["r²SCAN+rVV10 relaxation of a clean slab (64 atoms): 1,254 s on 16 vCPUs (AMD EPYC).", "rev-vdW-DF2 relaxation of a clean slab, 2 runs (64 atoms): 90 to 283 s each on 16 vCPUs (AMD EPYC).", "search for sites and paths on the learned potential PET-MAD-S v1.6.0 (65 atoms): 95 s on 8 vCPUs (AMD EPYC).", "rev-vdW-DF2 single points that steer the search in the DFT code, 2 runs (65 atoms): 14 to 15 s each on one H100.", "search for sites and paths on the learned potential PET-MAD-S v1.6.0, corrected to the DFT points so far, 3 runs (65 atoms): 100 to 192 s each on 8 vCPUs (AMD EPYC, Intel Xeon).", "rev-vdW-DF2 points that settle a minimum, and its search for lower states, in the DFT code, 2 runs (65 atoms): 28 to 31 s each on one H100.", "rev-vdW-DF2 points that settle a saddle, and its search for lower states, in the DFT code, 2 runs (65 atoms): 34 to 41 s each on one H100.", "rev-vdW-DF2 single point of a clean slab, with the search for lower states, in the DFT code (64 atoms): 183 s on 16 vCPUs (AMD EPYC).", "rev-vdW-DF2 states of a free atom in the DFT code (1 atoms): 14 s on 8 vCPUs (AMD EPYC).", "rev-vdW-DF2 single points for the adatom's vibrations in the DFT code, 3 runs (65 atoms): 17 to 25 s each on one H100.", "r²SCAN+rVV10 single point of a clean slab, with the search for lower states, in the DFT code (64 atoms): 363 s on 16 vCPUs (AMD EPYC).", "r²SCAN+rVV10 states of a free atom in the DFT code (1 atoms): 23 s on 8 vCPUs (AMD EPYC).", "r²SCAN+rVV10 points that settle a minimum, and its search for lower states, in the DFT code (65 atoms): 67 s on one H100.", "r²SCAN+rVV10 points that settle a saddle, and its search for lower states, in the DFT code, 2 runs (65 atoms): 35 to 44 s each on one H100.", "RPBE relaxation of a clean slab, 2 runs (64 atoms): 79 to 199 s each on 16 vCPUs (AMD EPYC).", "RPBE single point of a clean slab, with the search for lower states, in the DFT code (64 atoms): 186 s on 16 vCPUs (AMD EPYC).", "RPBE states of a free atom in the DFT code (1 atoms): 7 s on 8 vCPUs (AMD EPYC).", "RPBE points that settle a minimum, and its search for lower states, in the DFT code (65 atoms): 27 s on one H100.", "RPBE points that settle a saddle, and its search for lower states, in the DFT code, 2 runs (65 atoms): 25 to 34 s each on one H100."]}